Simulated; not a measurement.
{"formula": "CoRhSb2", "space_group": "P-3m1", "property": "orbital make-up of the electronic states", "method": {"name": "r²SCAN, with Löwdin's projections of the states", "program": "our DFT code", "known_error": "In our tests on 61 crystals, our DFT code and VASP agreed within 0.05 eV on a centre and 1 point on a share nine times in ten, but another choice of orbitals often changes a share by 10 to 60% of itself, and typically moves a centre by 0.1 eV, or by 0.3 for an early metal's d and 0.7 for a metal's p."}, "notes": ["Our DFT code projects the states on free atoms' orbitals, made orthogonal by Löwdin's method, and our own script averages over energy, so counts and shares are approximate.", "A shell's centre is the mean energy of the middle 80% of its filled states, over all its element's atoms, and its marks are the means around their 10% and 90% points. Its count includes its share of the bonds, so a formally empty shell has one too.", "Energies are from the Fermi level, and states are counted down to −12 eV, or −17 for Sb 5s and Sb 5p. A shell may have gaps between its marks, so its centre is a mean and needn't be a level. Weight in a distant band can pull a mark far out, and the centre too.", "Densities of states are of both spins, and are converged to about 5%, except beside narrow peaks and in dips. Those at the Fermi level are averaged over about 0.1 eV, so beside a steep edge they take in its tail.", "The rest of the states lies in shells that aren't named, such as most elements' outer s, or in no orbital, as between the atoms. Most metals' empty p shells aren't projected on, so their neighbours' counts and shares take in part of that weight.", "These states are calculated without spin–orbit coupling, which would split Sb 5p.", "The remaining notes are on the crystal's structure and ground state.", "r²SCAN puts the magnetic metals Cr, Fe and Co too low in energy beside many of their compounds, so one that has been made can seem unstable, most of all where that element is among its competing phases."], "caution": "The crystal's structure or ground state is in some doubt; see the notes after the results.", "structure": {"cell": {"a": 3.915, "c": 5.392}, "sites": [["Co", "1a", 0, 0, 0], ["Rh", "1b", 0, 0, 0.5], ["Sb", "2d", "1/3", "2/3", 0.2333]], "relaxed_in": "r²SCAN", "starting_structure": "a calculated one from the Open Quantum Materials Database"}, "values": {"filled_shells": {"Co 3d": {"electrons_per_atom": 8.1, "centre_eV": -1.69, "lower_mark_eV": -3.7, "upper_mark_eV": -0.6}, "Rh 4d": {"electrons_per_atom": 8.5, "centre_eV": -2.87, "lower_mark_eV": -5.0, "upper_mark_eV": -1.1}, "Sb 5s": {"electrons_per_atom": 1.6, "centre_eV": -10.07, "lower_mark_eV": -11.8, "upper_mark_eV": -5.7}, "Sb 5p": {"electrons_per_atom": 3.3, "centre_eV": -4.02, "lower_mark_eV": -6.7, "upper_mark_eV": -1.4}}, "states_at_the_fermi_level_per_eV_per_atom": 0.47, "mean_states_per_eV_per_atom_in_ranges_from_the_fermi_level": {"−1.5 to 0 eV": 1.07, "−0.3 to 0 eV": 0.52, "0 to 0.3 eV": 0.48, "0 to 1.5 eV": 0.49}, "shares_at_the_fermi_level_percent": {"Co 3d": 40, "Sb 5p": 29, "Rh 4d": 23, "Sb 5s": 4, "the rest": 5}, "states_at_the_fermi_level_per_eV_per_atom_of_its_element": {"Co 3d": 0.76, "Rh 4d": 0.43, "Sb 5s": 0.035, "Sb 5p": 0.27}}, "ground_state": {"method": "r²SCAN", "program": "our DFT code", "energy_above_hull_meV_per_atom": 113, "magnetic_order": "antiferromagnetic"}, "notes_on_the_results": {"notes": ["Within 1.5 eV of the Fermi level the density of states, per eV and atom and averaged over about 0.1 eV, is highest (1.96) at −1.10 eV. It stays above half of that from −2.03 to −0.63 eV, which reaches beyond those 1.5 eV. Within 1.5 eV of the Fermi level it is lowest (0.42) at +0.75 eV.", "The remaining notes are on the crystal's structure and ground state.", "Only some starts reach its moments, and DFT often gives such a metal moments that the real one lacks, so this one's may not be real."]}, "run_times": {"this_property": ["Our DFT code, r²SCAN single point with density of states (8 atoms, 378 k-points, 2,040-point k-mesh for the density of states, spin-polarised): 56 s on 16 vCPUs (AMD EPYC)."]}}